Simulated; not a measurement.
{"formula": "SrCaSn(PO4)2", "space_group": "P2_1/m", "property": "electric field gradients and quadrupole couplings", "method": {"name": "r²SCAN", "program": "dft", "known_error": "In our tests on 74 crystals, 83 quadrupole couplings of various elements lay typically 10% from the measured ones, and within 25% four times in five, though small ones can be far off."}, "notes": ["The gradients are for atoms at rest. Vzz is the tensor's principal value of largest size. A coupling is the size of eQVzz/h, for the isotope's tabulated quadrupole moment Q (Stone, IAEA, INDC(NDS)-0833, 2021). A site's number counts its element's sites in the structure's order.", "Spin–orbit coupling is left out, which can move the gradients at and beside Sn. In our tests it moved some heavy elements' by next to nothing, and Bi's in Bi₂Se₃ by over half.", "The remaining notes are on the crystal's structure and ground state.", "The gap in r²SCAN is typically 20 to 30% too narrow, by our tests."], "caution": "Some of these results are doubtful; see the notes after them.", "structure": {"cell": {"a": 6.633, "b": 5.349, "c": 11.044, "beta": 106.62}, "sites": [["Sr", "2e", 0.2204, 0.25, 0.4533], ["Ca", "2e", 0.5891, 0.25, 0.8012], ["Sn", "2e", 0.857, 0.25, 0.1258], ["P", "2e", 0.0153, 0.25, 0.7379], ["P", "2e", 0.5936, 0.25, 0.3076], ["O", "2e", 0.2466, 0.25, 0.8149], ["O", "2e", 0.4737, 0.25, 0.1661], ["O", "2e", 0.8314, 0.25, 0.3124], ["O", "2e", 0.9683, 0.25, 0.5951], ["O", "4f", 0.0966, 0.5206, 0.2195], ["O", "4f", 0.4593, 0.5163, 0.6271]], "relaxed_in": "r²SCAN", "starting_structure": "a calculated one from the Materials Project"}, "values": {"sites": {"Sr": {"Vzz_1e21_V_per_m2": -4.66, "asymmetry": 0.53, "isotope": "87Sr", "quadrupole_coupling_size_MHz": 34.3, "highest_NQR_line_MHz": 5.59}, "Ca": {"Vzz_1e21_V_per_m2": -2.17, "asymmetry": 0.84, "isotope": "43Ca", "quadrupole_coupling_size_MHz": 2.14, "highest_NQR_line_MHz": 0.424}, "Sn": {"Vzz_1e21_V_per_m2": -32.4, "asymmetry": 0.03}, "P1": {"Vzz_1e21_V_per_m2": -3.15, "asymmetry": 0.65}, "P2": {"Vzz_1e21_V_per_m2": 1.87, "asymmetry": 0.24}, "O1": {"Vzz_1e21_V_per_m2": 8.06, "asymmetry": 0.3, "Vzz_axis": "towards a neighbouring P", "isotope": "17O", "quadrupole_coupling_size_MHz": 4.99, "highest_NQR_line_MHz": 1.47}, "O2": {"Vzz_1e21_V_per_m2": 6.75, "asymmetry": 0.33, "Vzz_axis": "towards a neighbouring P", "isotope": "17O", "quadrupole_coupling_size_MHz": 4.18, "highest_NQR_line_MHz": 1.23}, "O3": {"Vzz_1e21_V_per_m2": 8.3, "asymmetry": 0.78, "Vzz_axis": "at 21° to its shortest bond (to P)", "isotope": "17O", "quadrupole_coupling_size_MHz": 5.14, "highest_NQR_line_MHz": 1.41}, "O4": {"Vzz_1e21_V_per_m2": 7.82, "asymmetry": 0.01, "Vzz_axis": "towards a neighbouring P", "isotope": "17O", "quadrupole_coupling_size_MHz": 4.84, "highest_NQR_line_MHz": 1.45}, "O5": {"Vzz_1e21_V_per_m2": 7.76, "asymmetry": 0.73, "Vzz_axis": "at 14° to its shortest bond (to P)", "isotope": "17O", "quadrupole_coupling_size_MHz": 4.8, "highest_NQR_line_MHz": 1.33}, "O6": {"Vzz_1e21_V_per_m2": 7.56, "asymmetry": 0.01, "Vzz_axis": "towards a neighbouring P", "isotope": "17O", "quadrupole_coupling_size_MHz": 4.68, "highest_NQR_line_MHz": 1.4}}}, "ground_state": {"method": "r²SCAN", "program": "dft", "energy_above_hull_meV_per_atom": 34, "magnetic_order": "none"}, "notes_on_the_results": {"notes": ["By Löwdin's projections, O1's p orbital along the axis of Vzz holds 1.57 electrons, and the two across it 1.77 each on average; O3's p orbital along the axis of Vzz holds 1.54 electrons, and the two across it 1.76 each on average; O4's p orbital along the axis of Vzz holds 1.55 electrons, and the two across it 1.76 each on average. These counts move charge from anions to cations, so they compare only between sites with like neighbours, and to about 0.03 electron. In our tests such counts followed large changes of a gradient, but not always those of about 10%.", "Where the asymmetry is near 1, Vzz's sign and axis say little.", "The remaining notes are on the crystal's structure and ground state.", "The crystal's relaxation began in space group P-1 with 26 atoms in the primitive cell, and ended within 0.03 Å of the higher symmetry of space group P2_1/m."]}, "run_times": {"this_property": ["r²SCAN single point with electric field gradients (26 atoms, 108 k-points): 19 s on 16 vCPUs (AMD EPYC).", "r²SCAN single point (26 atoms, 108 k-points): 25 s on 16 vCPUs (AMD EPYC).", "Together these used 12 vCPU-minutes."]}}